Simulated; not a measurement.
{"formula": "Tb2Se3", "space_group": "Pnma", "property": "refractive index and optical absorption", "method": {"name": "r²SCAN by independent particles, moved to HSE06's gap, without excitons, local fields, phonons or spin–orbit coupling", "program": "our DFT code"}, "notes": ["The 4f electrons of Tb are held in the core, so every transition from or to them is missing, and the real crystal can absorb light below these onsets.", "The onsets share the error of HSE06's gap. In our tests on six semiconductors with 4f electrons in the core, HSE06's gap was narrower than the measured one, mostly an edge of absorption, by 0.35 eV on average and by up to 0.6.", "The remaining notes are on the crystal's structure and ground state.", "A real form can lie above another if it is made at high pressure or temperature. DFT can also misrank two forms, as r²SCAN puts rutile above anatase, and hcp Co above bcc.", "Tb is calculated as trivalent, with its 4f electrons held in the core, so their moment and levels are left out. Its PAW file is pslibrary's, regenerated with an added f projector that was set by agreement with VASP."], "structure": {"cell": {"a": 11.151, "b": 4.032, "c": 11.003}, "sites": [["Tb", "4c", 0.0126, 0.25, 0.1871], ["Tb", "4c", 0.1931, 0.25, 0.5023], ["Se", "4c", 0.1188, 0.25, 0.944], ["Se", "4c", 0.2738, 0.25, 0.1953], ["Se", "4c", 0.4547, 0.25, 0.8739]], "relaxed_in": "r²SCAN", "starting_structure": "a calculated one from the Materials Project"}, "values": {"refractive_index_at_long_wavelengths": 2.87, "electronic_permittivity": 8.23, "refractive_index_at_589_nm": 3.26, "refractive_index_at_589_nm_by_polarisation": {"along a": 3.26, "along b": 3.19, "along c": 3.35}, "birefringence_at_long_wavelengths": 0.078, "birefringence_at_589_nm": 0.158, "abbe_number": null, "onset_of_direct_absorption_at_1_per_μm_eV": 1.67, "onset_above_band_gap_eV": 0.71, "onset_of_direct_absorption_at_10_per_μm_eV": 2.31, "direct_absorption_at_589_nm_per_μm": 6.0, "efficiency_of_an_ideal_solar_cell_0.5_μm_thick_by_direct_absorption_percent": 15.3}, "ground_state": {"method": "r²SCAN", "program": "our DFT code", "energy_above_hull_meV_per_atom": 13, "magnetic_order_without_4f_moments": "none"}, "notes_on_the_results": {"notes": ["Every transition is moved up by 0.32 eV, which makes the least direct gap 0.96 eV, as in HSE06. That is also its band gap.", "The transition across r²SCAN's least direct gap, at Γ, is forbidden or nearly so: its Kane energy 2|p|²/m is under 0.01 eV. The first transition at that point whose mean Kane energy is 1 eV or more lies 1.31 eV higher.", "Direct absorption that is under 1 per μm, but can still matter in a thick piece, begins at the least direct gap of 0.96 eV.", "The polarisations' onsets lie close together: their spread, from where one reaches 1 per μm to where all do, is 0.04 eV.", "Up to 8 eV, the mean ε₂, smoothed, has a peak of 13 at 5.5 eV.", "Light of 589 nm lies above the direct gap, so the index there is the real part of a complex one, which we haven't tested and which can change fast with the wavelength. The mean index doesn't rise from 656 nm to 486, where it is 3.26 and 3.22, so it has no Abbe number.", "Sunlight (AM1.5G) offers 50.2 mA/cm² above the band gap of 0.96 eV, of which a film 500 nm thick on a mirror, with no reflection at its front, absorbs 25.2. With only the radiative loss of a perfect absorber with that gap, a film's efficiency would be 15.3%.", "The remaining notes are on the crystal's structure and ground state.", "The crystal lies 13 meV per atom above another structure of this formula, one built by analogy with a form of Y₂Se₃, in space group Fddd.", "At its size, the gap in r²SCAN is typically 20 to 40% too narrow, by our tests, and can be under half the real one."], "on_the_method": {"known_error": "We have no test with 4f electrons held in the core, and in our tests on 54 other crystals with direct gaps over 1.2 eV, it missed the refractive index measured below the gap by 3% on average."}}, "run_times": {"this_property": ["Our DFT code, HSE06 single point (20 atoms, 32 k-points): 2.3 min on 32 vCPUs (AMD EPYC).", "Our DFT code, r²SCAN single point with independent-particle optics, 2 runs (20 atoms, 84 k-points): 69 s (1 k-point for the optics, 70 empty bands) and 27 min (131 empty bands) on 4 vCPUs (AMD EPYC).", "Together these used 3.1 vCPU-hours."]}}